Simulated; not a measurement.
{"formula": "Cs2PbZn2Te4", "space_group": "C2/m", "property": "band gap", "method": {"name": "HSE06, without phonons or spin–orbit coupling, but for the values that name the coupling", "program": "dft", "known_error": "In our tests on 56 compounds of Tl, Pb or Bi, HSE06 without spin–orbit coupling missed the measured gap by 0.5 eV on average, and was usually too wide."}, "notes": ["HSE06's band edges were sought on its k-mesh, at points where the ground state's bands lie at or near their edges, and where its own levels pointed to a narrower gap. So a place that symmetry doesn't fix is usually taken from those bands, and is only rough.", "The change that spin–orbit coupling makes to the gap is from HSE06 made self-consistent with it.", "In our tests on 16 gaps under 4 eV, HSE06 with the coupling was 0.2 eV narrower than measured on average, and it can be 1 eV narrower in an ionic crystal.", "Coordinates of k are in the reciprocal axes of the conventional cell."], "values": {"band_gap_eV": 1.4, "gap_type": "indirect", "valence_top_at": "near k = (1, 0.19, −0.5)", "conduction_bottom_at": "Γ", "least_direct_gap_eV": 1.73, "least_direct_gap_at": "near k = (0, 0.09, 0.5)", "band_gap_with_spin_orbit_eV": 1.23, "least_direct_gap_with_spin_orbit_eV": 1.5}, "structure": {"cell": {"a": 17.118, "b": 4.504, "c": 8.898, "beta": 109.37}, "sites": [["Cs", "4i", 0.1319, 0, 0.5436], ["Pb", "2a", 0, 0, 0], ["Zn", "4i", 0.3291, 0, 0.028], ["Te", "4i", 0.2031, 0, 0.1586], ["Te", "4i", 0.4753, 0, 0.2403]], "relaxed_in": "r²SCAN+rVV10", "starting_structure": "a calculated one from the Alexandria database"}, "ground_state": {"method": "r²SCAN+rVV10", "program": "dft", "energy_above_hull_meV_per_atom": 13, "band_gap_eV": 1.0, "band_gap_with_spin_orbit_eV": 0.87, "magnetic_order": "none"}, "run_times": {"this_property": ["HSE06 single point with band energies, 2 runs (9 atoms): 25 s (12 k-points, bands at 2 k-points) and 61 s (60 k-points, bands at 4 k-points) on 16 vCPUs (Intel Xeon).", "HSE06+SOC single point with band energies (9 atoms, 12 k-points, bands at 2 k-points): 81 s on 16 vCPUs (Intel Xeon).", "Together these used 45 vCPU-minutes."]}}